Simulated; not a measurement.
{"formula": "TmNiBi", "space_group": "F-43m", "property": "lattice thermal conductivity", "of": {"temperature_K": 300}, "method": {"name": "the phonons' Boltzmann equation with three-phonon, four-phonon and isotope scattering, and wave-like tunnelling between branches, on forces from r²SCAN", "program": "Our DFT code, phono3py 4.13 and FourPhonon 1.3, with our own scripts for the force constants", "known_error": "In our test of r²SCAN near 300 K on 44 crystals that are bonded in three dimensions, it lay typically 13% above single crystals' measured values and 50% above polycrystals', and one in ten was off by a factor of 2."}, "notes": ["The conductivity is a mean over directions, for the perfect lattice as it is at 0 K, whether or not that survives to this temperature.", "The force constants were fitted to the forces in 78 randomly displaced supercells, without the long-range forces of Born charges, for which the crystal's gap in r²SCAN is too narrow.", "The strongest bonds set the cubic forces' share, which says little of a loosely held atom.", "The carriers' medians are weighted by the heat that each mode carries, and that of the free path needn't be the product of the other two. These medians follow whichever modes still carry the heat, so more scattering can raise them.", "Branches are counted from the lowest at each wavevector.", "The phonons' mesh has 4,913 wavevectors, and a listed mode's share of the heat is that of all its equivalent wavevectors together. The modes nearest Γ also stand for the longer waves that the mesh misses, so their shares, and those of the lowest frequencies, depend on the mesh.", "Tunnelling between branches is in the conductivity, and is left out of the shares of the heat and of the medians.", "The grains' walls are taken to scatter every phonon.", "The crystal is taken as perfectly ordered, and any mixing of its elements on one kind of site, as in a solid solution, would usually lower the conductivity, and greatly if their masses differ widely.", "The 4f levels of Tm, which scatter phonons and hold heat in a real crystal, are left out.", "Wavevectors q are in the reciprocal axes of the conventional cell.", "The vibrations are calculated without spin–orbit coupling, which can shift them with such heavy atoms.", "Our tests of these vibrations against measurement had no crystal with a partly filled 4f shell in the core.", "The remaining notes are on the crystal's structure and ground state.", "Tm is calculated as trivalent, with its 4f electrons held in the core, so their moment and levels are left out. Its PAW file is pslibrary's, regenerated with an added f projector that was set by agreement with VASP.", "Tm's empty 4f level may really lie below the conduction band, and narrow the gap.", "Without spin–orbit coupling, the gap in r²SCAN of a compound of Pb, Bi or Po can be far wider than the real one, as it is in PbTe and Bi₂Te₃.", "The ground state's values with spin–orbit coupling are our DFT code's without it, plus the changes that VASP finds in r²SCAN, since our DFT code can't add it with our PAW files that hold 4f electrons in the core."], "caution": "The crystal's structure or ground state is in some doubt; see the notes after the results.", "values": {"conductivity_W_per_m_K": 13, "isotopically_pure_conductivity_W_per_m_K": 13, "conductivity_in_100_nm_grains_W_per_m_K": 7.7, "frequency_below_which_heat_is_carried_in_100_nm_grains_cm-1": {"50%": 76, "90%": 121}, "percent_of_heat_by_the_lowest_three_branches_in_100_nm_grains": 76, "lattice_thermal_diffusivity_mm2_per_s": 6.8, "isochoric_heat_capacity_MJ_per_m3_K": 1.86, "heat_carriers": {"median_free_path_nm": 41, "median_speed_km_per_s": 2.1, "median_lifetime_ps": 18, "percent_of_heat_capacity_that_carries_half_the_heat": 3.6}, "frequency_below_which_heat_is_carried_cm-1": {"50%": 64, "90%": 118}, "percent_of_heat_by_frequency_cm-1": {"0 to 20": 3, "20 to 40": 29, "40 to 60": 14, "60 to 80": 22, "80 to 100": 14, "100 to 120": 10, "120 to 140": 7, "over 140": 1}, "percent_of_heat_by_branch": {"1": 23, "2": 25, "3": 35, "4": 10, "5": 4, "6": 3, "7 to 9": 0}, "modes_that_carry_the_most_heat": [{"branch": 3, "at": "q = (1/17, 1/17, 1/17)", "equivalent_wavevectors": 8, "frequency_cm-1": 20, "speed_km_per_s": 3.8, "lifetime_ps": 400, "percent_of_heat": 8.6}, {"branch": 1, "at": "q = (2/17, 2/17, 0)", "equivalent_wavevectors": 12, "frequency_cm-1": 18, "speed_km_per_s": 2.1, "lifetime_ps": 270, "percent_of_heat": 2.0}, {"branch": 3, "at": "q = (2/17, 0, 0)", "equivalent_wavevectors": 6, "frequency_cm-1": 25, "speed_km_per_s": 4.0, "lifetime_ps": 120, "percent_of_heat": 2.0}, {"branch": 1, "at": "q = (3/17, 1/17, 1/17)", "equivalent_wavevectors": 24, "frequency_cm-1": 22, "speed_km_per_s": 2.1, "lifetime_ps": 140, "percent_of_heat": 2.0}, {"branch": 3, "at": "q = (2/17, 2/17, 0)", "equivalent_wavevectors": 12, "frequency_cm-1": 33, "speed_km_per_s": 3.7, "lifetime_ps": 79, "percent_of_heat": 1.9}, {"branch": 2, "at": "q = (3/17, 1/17, 1/17)", "equivalent_wavevectors": 24, "frequency_cm-1": 23, "speed_km_per_s": 2.3, "lifetime_ps": 100, "percent_of_heat": 1.7}, {"branch": 3, "at": "q = (3/17, 1/17, 1/17)", "equivalent_wavevectors": 24, "frequency_cm-1": 40, "speed_km_per_s": 3.8, "lifetime_ps": 32, "percent_of_heat": 1.5}, {"branch": 3, "at": "q = (5/17, 3/17, 1/17)", "equivalent_wavevectors": 48, "frequency_cm-1": 68, "speed_km_per_s": 3.4, "lifetime_ps": 20, "percent_of_heat": 1.3}], "heat_capacity_weighted_anharmonic_linewidth_percent_of_frequency": 0.74, "cubic_forces_at_classical_thermal_displacements_percent_of_harmonic": 15, "four_phonon_percent_of_heat_carrying_phonons_scattering": 7, "tunnelling_percent_of_conductivity": 1}, "structure": {"cell": {"a": 6.37}, "sites": [["Tm", "4a", 0, 0, 0], ["Ni", "4c", 0.25, 0.25, 0.25], ["Bi", "4b", 0.5, 0.5, 0.5]], "relaxed_in": "r²SCAN", "starting_structure": "a calculated one from the Materials Project"}, "ground_state": {"method": "r²SCAN", "program": "our DFT code", "energy_above_hull_meV_per_atom": 0, "magnetic_order_without_4f_moments": "none"}, "notes_on_the_results": {"notes": ["The conductivity would be 8% higher without four-phonon scattering, and 4% lower in the relaxation-time approximation.", "Our own correction for the longest sound waves, which phono3py's mesh samples poorly, gives 7% of the conductivity.", "By the fitted force constants, the lowest optical mode at Γ is 133 cm⁻¹, with 52% of its kinetic energy on Tm and 47% on Bi; and the lowest mode of the waves that double the cell, at X, is 68 cm⁻¹, moving the atoms mostly along the wavevector, with 50% of its kinetic energy on Bi and 50% on Tm. A mode can be low because its atoms are heavy, so these shares needn't show which atom is held most loosely.", "A separate calculation of its harmonic spectrum, by frozen waves, found no imaginary mode at its own wavevectors.", "The remaining notes are on the crystal's structure and ground state.", "The ground state's band edges weren't searched for again with spin–orbit coupling, so its gap with that may be too wide."]}, "run_times": {"this_property": ["Drawing of randomly displaced supercells: 1 s on 4 vCPUs (Intel Xeon).", "Our DFT code, r²SCAN single point, 82 runs: from 13 s (18 atoms, 48 k-points) to 73 s (30 atoms, 80 k-points) on 16 vCPUs (AMD EPYC), summing to 43 min.", "phono3py and FourPhonon, phonon Boltzmann transport with three-phonon scattering and randomly sampled four-phonon processes, after a fit of force constants to given forces (3 atoms, 4,913 three-phonon q-points): 84 s on 16 vCPUs (Intel Xeon).", "Together these used 12 vCPU-hours."]}}